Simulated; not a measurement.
{"material": "K(110) on ZrN(001) (rock salt structure)", "family": "metal films on conducting carbides and nitrides", "design": {"metal": "K(110)", "substrate": "ZrN(001)"}, "interface": "K(110) on ZrN(001) (rock salt structure)", "metal_structure": "bcc", "model": "A clean film on a clean face, at 0 K. It is strained to a common cell with at least six of its atoms to a layer, and never to a smaller one or a multiple of that, even where the two lattices match, so it usually meets the face at many different sites. The work of adhesion is the work to part them, or twice the metal's surface energy if that is less. The contact angle follows from it by the Young–Dupré equation.", "method": "r²SCAN+rVV10 with PAW at 450 eV, in the DFT code. The learned potential PET-MAD searched for the face's reconstruction and the film's placing, and DFT relaxed the lowest that it found, with the ceramic's lower half held and the film's outer layers rigid. There is no dipole correction. Each material's crystal and surface energy, and an insulator's band edges, were calculated once beforehand, and aren't among this design's timed runs.", "check_against_measurements": {"summary": "The work of adhesion was compared with published wetting, mostly read at second hand (Samsonov 1980, Xiao 1996, Nicholas 1998, Frage 2002, and others). Nearly all is of liquid drops, whose works were divided by 0.78, the median ratio of the liquids' measured tensions to the calculated surface energies. Only six pairs on these crystals were scored, too few for a verdict. Changes between Ag, Cu, Co and Ni on TiN were 0.89 J/m² off, against 1.68 for predicting none. The one change of substrate was 2.7 J/m² off, against a single doubtful angle for Co on ZrN, so the least change is supported only for a change of metal. On TiN and TiC, Ag, Cu, Co and Sn came out 0.5 to 1.2 J/m² too high. Pairs that reacted in the laboratory or were disputed were left out, though some are allowed here, such as Co on TiC. The angle was not scored, and the height is unchecked. Those six are all on the rock salt structure. Two that were found later, Cu on Mo₂C and Ag on Ti₂SnC, were missed by 0.1 and 0.2 J/m². The second was calculated to wet fully, so its value is just twice silver's surface energy. The other structures are unchecked, as are films of Sb, Bi and compounds.", "properties": {"work of adhesion": {"bar": "missed, with an error in a change of 1.30 J/m² where at most 0.45 was allowed, on 4 independent changes where 8 were needed", "least_change_taken_as_resolved": "1.5 J/m²"}}}, "caution": "Some of these results are doubtful; see the notes after them.", "work_of_adhesion_J_per_m2": 0.26, "work_to_part_J_per_m2": 0.44, "work_to_part_before_sides_relax_J_per_m2": 0.5, "work_to_part_by_PET_MAD_J_per_m2": 0.25, "given_back_as_sides_relax_J_per_m2": {"film": 0.04, "ceramic": 0.02}, "contact_angle_degrees": 0, "metal_surface_energy_J_per_m2": 0.13, "ceramic_surface_energy_mean_of_both_faces_J_per_m2": 1.92, "first_layer_above_highest_ceramic_atom_angstrom": 3.25, "first_layer_to_nearest_ceramic_atom": {"K–Zr": {"least_angstrom": 3.8, "mean_angstrom": 3.93, "film_atoms": 7, "film_atoms_near_the_least": 7, "near_means_within_angstrom": 0.35}, "K–N": {"least_angstrom": 3.23, "mean_angstrom": 3.28, "film_atoms": 7, "film_atoms_near_the_least": 7, "near_means_within_angstrom": 0.35}}, "in_the_top_angstrom_of_a_cell_of_the_bare_face": "1 N and 1 Zr", "area_angstrom2": 136.2, "film_principal_strains": [0.0041, -0.0252], "angle_as_laid_between_film_shortest_in_plane_bond_and_face_shortest_repeat_degrees": 24.0, "k_mesh": [6, 1, 1], "structure_relaxed_by_PET_MAD": {"cell_angstrom": [[3.237, 3.237, 0.0], [-19.419, 22.656, 0.0], [0.0, 0.0, 32.576]], "elements": ["Zr", "Zr", "Zr", "Zr", "Zr", "Zr", "Zr", "Zr", "Zr", "Zr", "Zr", "Zr", "Zr", "N", "N", "N", "N", "N", "N", "N", "N", "N", "N", "N", "N", "N", "Zr", "Zr", "Zr", "Zr", "Zr", "Zr", "Zr", "Zr", "Zr", "Zr", "Zr", "Zr", "Zr", "N", "N", "N", "N", "N", "N", "N", "N", "N", "N", "N", "N", "N", "Zr", "Zr", "Zr", "Zr", "Zr", "Zr", "Zr", "Zr", "Zr", "Zr", "Zr", "Zr", "Zr", "N", "N", "N", "N", "N", "N", "N", "N", "N", "N", "N", "N", "N", "Zr", "Zr", "Zr", "Zr", "Zr", "Zr", "Zr", "Zr", "Zr", "Zr", "Zr", "Zr", "Zr", "N", "N", "N", "N", "N", "N", "N", "N", "N", "N", "N", "N", "N", "K", "K", "K", "K", "K", "K", "K", "K", "K", "K", "K", "K", "K", "K", "K", "K", "K", "K", "K", "K", "K", "K", "K", "K", "K", "K", "K", "K"], "positions_angstrom": [[-14.565, 21.037, 5.649], [-17.801, 21.037, 5.649], [-11.328, 17.801, 5.649], [-14.565, 17.801, 5.649], [-8.092, 14.564, 5.649], [-11.328, 14.564, 5.649], [-4.855, 11.328, 5.649], [-8.092, 11.328, 5.649], [-1.618, 8.091, 5.649], [-4.855, 8.091, 5.649], [1.618, 1.618, 5.649], [1.618, 4.854, 5.649], [-1.618, 4.854, 5.649], [-16.182, 22.655, 5.5], [-16.182, 25.892, 5.5], [-12.946, 19.419, 5.5], [-16.182, 19.419, 5.5], [-9.709, 16.182, 5.5], [-12.946, 16.182, 5.5], [-6.473, 12.946, 5.5], [-9.709, 12.946, 5.5], [-3.236, 9.709, 5.5], [-6.473, 9.709, 5.5], [0.0, 3.236, 5.5], [0.0, 6.472, 5.5], [-3.236, 6.472, 5.5], [-16.183, 19.419, 7.828], [-16.183, 22.656, 7.828], [-12.946, 16.183, 7.828], [-12.946, 19.419, 7.828], [-9.71, 12.946, 7.828], [-9.71, 16.183, 7.828], [-6.473, 9.71, 7.828], [-6.473, 12.946, 7.828], [-3.236, 6.473, 7.828], [-3.236, 9.71, 7.828], [0.0, 0.0, 7.828], [0.0, 3.236, 7.828], [0.0, 6.473, 7.828], [-14.564, 21.037, 7.828], [-17.801, 21.037, 7.828], [-11.328, 17.801, 7.828], [-14.564, 17.801, 7.828], [-8.091, 14.564, 7.828], [-11.328, 14.564, 7.828], [-4.855, 11.328, 7.828], [-8.091, 11.328, 7.828], [-1.618, 8.091, 7.828], [-4.855, 8.091, 7.828], [1.618, 1.618, 7.828], [1.618, 4.855, 7.828], [-1.618, 4.855, 7.828], [-14.563, 21.038, 10.107], [-17.801, 21.037, 10.101], [-11.329, 17.804, 10.1], [-14.567, 17.806, 10.108], [-8.091, 14.564, 10.099], [-11.325, 14.564, 10.1], [-4.855, 11.328, 10.099], [-8.091, 11.327, 10.101], [-1.619, 8.094, 10.1], [-4.856, 8.092, 10.101], [1.615, 1.62, 10.1], [1.617, 4.857, 10.099], [-1.619, 4.859, 10.101], [-16.18, 22.655, 10.174], [0.001, 0.0, 10.17], [-12.944, 19.422, 10.18], [-16.18, 19.421, 10.183], [-9.706, 16.183, 10.17], [-12.943, 16.185, 10.171], [-6.47, 12.945, 10.17], [-9.706, 12.945, 10.17], [-3.235, 9.71, 10.171], [-6.47, 9.709, 10.17], [0.002, 3.239, 10.17], [0.002, 6.476, 10.17], [-3.234, 6.475, 10.17], [-16.186, 19.424, 12.348], [-16.19, 22.659, 12.318], [-12.939, 16.176, 12.313], [-12.943, 19.418, 12.338], [-9.706, 12.941, 12.319], [-9.706, 16.18, 12.323], [-6.472, 9.706, 12.319], [-6.474, 12.941, 12.321], [-3.24, 6.476, 12.32], [-3.238, 9.708, 12.325], [3.231, 3.235, 12.322], [-0.006, 3.242, 12.317], [0.002, 6.477, 12.322], [-14.569, 21.045, 12.489], [-17.805, 21.039, 12.464], [-11.324, 17.8, 12.466], [-14.558, 17.797, 12.496], [-8.089, 14.563, 12.468], [-11.324, 14.561, 12.503], [-4.853, 11.327, 12.466], [-8.09, 11.324, 12.507], [-1.618, 8.093, 12.467], [-4.856, 8.092, 12.509], [-17.809, 24.277, 12.507], [1.618, 4.857, 12.47], [-1.62, 4.862, 12.506], [-21.079, 27.731, 15.629], [-14.967, 27.648, 15.638], [-15.026, 21.587, 15.768], [-10.917, 20.654, 15.636], [-7.913, 17.65, 15.656], [-4.886, 14.43, 15.623], [-21.145, 33.958, 15.678], [-21.01, 31.005, 19.359], [-16.617, 29.456, 19.637], [-15.498, 24.716, 19.389], [-11.828, 22.374, 19.66], [-10.864, 17.43, 19.35], [-6.492, 15.762, 19.635], [-5.234, 11.017, 19.332], [-20.515, 28.788, 23.327], [-16.353, 26.939, 23.327], [-15.429, 21.853, 23.327], [-11.267, 20.004, 23.327], [-7.106, 18.154, 23.327], [-6.181, 13.068, 23.327], [-21.439, 33.874, 23.327], [-20.977, 31.332, 27.076], [-16.816, 29.482, 27.076], [-15.891, 24.396, 27.076], [-11.73, 22.547, 27.076], [-10.805, 17.461, 27.076], [-6.644, 15.611, 27.076], [-5.719, 10.525, 27.076]]}, "structure_relaxed_by_DFT": {"cell_angstrom": [[3.237, 3.237, 0.0], [-19.419, 22.656, 0.0], [0.0, 0.0, 32.576]], "elements": ["Zr", "Zr", "Zr", "Zr", "Zr", "Zr", "Zr", "Zr", "Zr", "Zr", "Zr", "Zr", "Zr", "N", "N", "N", "N", "N", "N", "N", "N", "N", "N", "N", "N", "N", "Zr", "Zr", "Zr", "Zr", "Zr", "Zr", "Zr", "Zr", "Zr", "Zr", "Zr", "Zr", "Zr", "N", "N", "N", "N", "N", "N", "N", "N", "N", "N", "N", "N", "N", "Zr", "Zr", "Zr", "Zr", "Zr", "Zr", "Zr", "Zr", "Zr", "Zr", "Zr", "Zr", "Zr", "N", "N", "N", "N", "N", "N", "N", "N", "N", "N", "N", "N", "N", "Zr", "Zr", "Zr", "Zr", "Zr", "Zr", "Zr", "Zr", "Zr", "Zr", "Zr", "Zr", "Zr", "N", "N", "N", "N", "N", "N", "N", "N", "N", "N", "N", "N", "N", "K", "K", "K", "K", "K", "K", "K", "K", "K", "K", "K", "K", "K", "K", "K", "K", "K", "K", "K", "K", "K", "K", "K", "K", "K", "K", "K", "K"], "positions_angstrom": [[-14.565, 21.037, 5.649], [-17.801, 21.037, 5.649], [-11.328, 17.801, 5.649], [-14.565, 17.801, 5.649], [-8.092, 14.564, 5.649], [-11.328, 14.564, 5.649], [-4.855, 11.328, 5.649], [-8.092, 11.328, 5.649], [-1.618, 8.091, 5.649], [-4.855, 8.091, 5.649], [1.618, 1.618, 5.649], [1.618, 4.854, 5.649], [-1.618, 4.854, 5.649], [-16.182, 22.655, 5.5], [-16.182, 25.892, 5.5], [-12.946, 19.419, 5.5], [-16.182, 19.419, 5.5], [-9.709, 16.182, 5.5], [-12.946, 16.182, 5.5], [-6.473, 12.946, 5.5], [-9.709, 12.946, 5.5], [-3.236, 9.709, 5.5], [-6.473, 9.709, 5.5], [0.0, 3.236, 5.5], [0.0, 6.472, 5.5], [-3.236, 6.472, 5.5], [-16.183, 19.419, 7.828], [-16.183, 22.656, 7.828], [-12.946, 16.183, 7.828], [-12.946, 19.419, 7.828], [-9.71, 12.946, 7.828], [-9.71, 16.183, 7.828], [-6.473, 9.71, 7.828], [-6.473, 12.946, 7.828], [-3.236, 6.473, 7.828], [-3.236, 9.71, 7.828], [0.0, 0.0, 7.828], [0.0, 3.236, 7.828], [0.0, 6.473, 7.828], [-14.564, 21.037, 7.828], [-17.801, 21.037, 7.828], [-11.328, 17.801, 7.828], [-14.564, 17.801, 7.828], [-8.091, 14.564, 7.828], [-11.328, 14.564, 7.828], [-4.855, 11.328, 7.828], [-8.091, 11.328, 7.828], [-1.618, 8.091, 7.828], [-4.855, 8.091, 7.828], [1.618, 1.618, 7.828], [1.618, 4.855, 7.828], [-1.618, 4.855, 7.828], [-14.562, 21.035, 10.116], [-17.8, 21.034, 10.099], [-11.33, 17.804, 10.1], [-14.568, 17.804, 10.119], [-8.091, 14.563, 10.1], [-11.326, 14.562, 10.111], [-4.856, 11.327, 10.1], [-8.092, 11.326, 10.113], [-1.619, 8.092, 10.1], [-4.856, 8.091, 10.113], [1.614, 1.62, 10.112], [1.617, 4.856, 10.101], [-1.619, 4.858, 10.113], [-16.184, 22.654, 10.159], [-0.002, -0.001, 10.162], [-12.947, 19.42, 10.175], [-16.183, 19.42, 10.176], [-9.71, 16.183, 10.161], [-12.947, 16.184, 10.159], [-6.474, 12.944, 10.162], [-9.709, 12.944, 10.16], [-3.238, 9.709, 10.163], [-6.474, 9.708, 10.163], [-0.002, 3.238, 10.16], [-0.0, 6.475, 10.162], [-3.238, 6.474, 10.162], [-16.187, 19.424, 12.36], [-16.192, 22.661, 12.324], [-12.94, 16.176, 12.324], [-12.943, 19.417, 12.358], [-9.707, 12.942, 12.331], [-9.707, 16.183, 12.336], [-6.473, 9.707, 12.334], [-6.475, 12.943, 12.335], [-3.24, 6.476, 12.333], [-3.239, 9.708, 12.338], [3.23, 3.233, 12.337], [-0.005, 3.242, 12.33], [0.002, 6.477, 12.335], [-14.576, 21.049, 12.439], [-17.804, 21.036, 12.394], [-11.326, 17.801, 12.394], [-14.553, 17.791, 12.443], [-8.091, 14.562, 12.39], [-11.321, 14.56, 12.445], [-4.856, 11.326, 12.39], [-8.092, 11.323, 12.449], [-1.62, 8.092, 12.391], [-4.858, 8.09, 12.446], [-17.812, 24.275, 12.449], [1.617, 4.857, 12.393], [-1.619, 4.861, 12.448], [-21.048, 27.717, 15.672], [-14.925, 27.604, 15.688], [-14.998, 21.592, 15.781], [-10.955, 20.634, 15.697], [-7.885, 17.696, 15.688], [-4.854, 14.449, 15.673], [-21.104, 33.96, 15.723], [-21.005, 31.03, 19.4], [-16.624, 29.44, 19.613], [-15.488, 24.669, 19.467], [-11.782, 22.414, 19.655], [-10.859, 17.438, 19.417], [-6.534, 15.719, 19.595], [-5.204, 11.015, 19.393], [-20.513, 28.791, 23.315], [-16.352, 26.942, 23.315], [-15.427, 21.856, 23.315], [-11.266, 20.006, 23.315], [-7.104, 18.157, 23.315], [-6.18, 13.071, 23.315], [-21.438, 33.877, 23.315], [-20.975, 31.334, 27.063], [-16.814, 29.485, 27.063], [-15.889, 24.399, 27.063], [-11.728, 22.549, 27.063], [-10.803, 17.464, 27.063], [-6.642, 15.614, 27.063], [-5.717, 10.528, 27.063]]}, "work_of_adhesion_is_capped": "The calculated work to part is larger than the metal's own work of cohesion, so the work of adhesion is the latter. The work to part is the interface's, and a margin of under about 0.1 J/m² doesn't settle which would break first.", "notes_on_the_results": {"warnings": ["The first layer's atoms have moved sideways against one another by 1.1 Å in rms, so that layer has turned or rearranged under the rest of the film, and the results are for that structure. In PET-MAD this placing takes 0.25 J/m² to part, against a median of 0.24 for all 16."]}, "run_times": ["search of a film's placings with PET-MAD (132 atoms): 69 s on 16 vCPUs (AMD EPYC).", "r²SCAN+rVV10 relaxation of a slab, 5 runs (28 to 132 atoms): 26 to 414 s each on 16 vCPUs (AMD EPYC, Intel Xeon)."]}